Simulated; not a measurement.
{"formula": "KNaAsSe3", "space_group": "Cmcm", "property": "orbital make-up of the electronic states", "method": {"name": "r²SCAN+rVV10, with Löwdin's projections of the states", "program": "our DFT code", "known_error": "In our tests on 61 crystals, our DFT code and VASP agreed within 0.05 eV on a centre and 1 point on a share nine times in ten, but another choice of orbitals often changes a share by 10 to 60% of itself, and typically moves a centre by 0.1 eV, or by 0.3 for an early metal's d and 0.7 for a metal's p."}, "notes": ["Our DFT code projects the states on free atoms' orbitals, made orthogonal by Löwdin's method, and our own script averages over energy, so counts and shares are approximate.", "A shell's centre is the mean energy of the middle 80% of its filled states, over all its element's atoms, and its marks are the means around their 10% and 90% points. Its count includes its share of the bonds, so a formally empty shell has one too.", "Energies are from the Fermi level, and states are counted down to −17 eV. A shell may have gaps between its marks, so its centre is a mean and needn't be a level. Weight in a distant band can pull a mark far out, and the centre too.", "Densities of states are of both spins, and are converged to about 5%, except beside narrow peaks and in dips. Those at the Fermi level are averaged over about 0.1 eV, so beside a steep edge they take in its tail.", "The empty d shell of K isn't projected on, though those of Ca, Sr and Ba are. So the other atoms' figures take in part of that weight, and can read up to about a fifth higher than they would beside one of those three.", "The rest of the states lies in shells that aren't named, such as most elements' outer s, or in no orbital, as between the atoms. Most metals' empty p shells aren't projected on, so their neighbours' counts and shares take in part of that weight.", "These states are calculated without spin–orbit coupling, which would split Se 4p."], "values": {"filled_shells": {"K 3p": {"electrons_per_atom": 6.0, "centre_eV": -13.68, "lower_mark_eV": -13.8, "upper_mark_eV": -13.5}, "As 4s": {"electrons_per_atom": 1.6, "centre_eV": -11.79, "lower_mark_eV": -14.9, "upper_mark_eV": -6.2}, "As 4p": {"electrons_per_atom": 2.9, "centre_eV": null, "lower_mark_eV": null, "upper_mark_eV": -2.6}, "Se 4p": {"electrons_per_atom": 4.7, "centre_eV": -2.1, "lower_mark_eV": -5.1, "upper_mark_eV": -0.8}}, "states_at_the_fermi_level_per_eV_per_atom": 0.073, "mean_states_per_eV_per_atom_in_ranges_from_the_fermi_level": {"−1.5 to 0 eV": 0.75, "−0.3 to 0 eV": 0.08, "0 to 0.3 eV": 0.072, "0 to 1.5 eV": 0.11}, "shares_at_the_fermi_level_percent": {"Se 4p": 61, "As 4p": 18, "As 4s": 14, "the rest": 7}, "states_at_the_fermi_level_per_eV_per_atom_of_its_element": {"As 4s": 0.06, "As 4p": 0.079, "Se 4p": 0.089}}, "structure": {"cell": {"a": 4.488, "b": 13.49, "c": 11.232}, "sites": [["K", "4c", 0, 0.2634, 0.25], ["Na", "4a", 0, 0, 0], ["As", "4c", 0, 0.5424, 0.25], ["Se", "4c", 0, 0.9536, 0.25], ["Se", "8f", 0, 0.3576, 0.5819]], "relaxed_in": "r²SCAN+rVV10", "starting_structure": "a calculated one from the Alexandria database"}, "ground_state": {"method": "r²SCAN+rVV10", "program": "our DFT code", "energy_above_hull_meV_per_atom": 35, "magnetic_order": "none"}, "notes_on_the_results": {"notes": ["Part of As 4p lies far down, among the s bands, which pull its lower mark down to −12.7 eV, and can pull its centre too, which comes out at −5.29 eV, so neither is given as a value.", "Within 1.5 eV of the Fermi level the density of states, per eV and atom and averaged over about 0.1 eV, is highest (1.42) at −1.25 eV. It stays above half of that from −1.88 to −0.73 eV, which reaches beyond those 1.5 eV. Within 1.5 eV of the Fermi level it is lowest (0.050) at the upper end of that range."]}, "run_times": {"this_property": ["Our DFT code, r²SCAN+rVV10 single point with density of states (12 atoms, 256 k-points, 1,536-point k-mesh for the density of states): 2.1 min on 16 vCPUs (Intel Xeon)."]}}